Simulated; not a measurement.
{"formula": "KCrF6", "space_group": "R-3", "property": "Bader charges", "method": {"name": "r²SCAN+U (U = 1 eV on Cr), with Bader's analysis of the density", "program": "our DFT code", "known_error": "In our tests on over 100 crystals, our DFT code's and VASP's mean charges of an element differed by 0.01 e in the median, and by about 0.3 e at most, in perchlorates, where our DFT code's match a calculation with all the electrons."}, "notes": ["A Bader charge is not an oxidation state: in a salt it's usually smaller, and in an alloy it also counts how the atoms share the space.", "Our own script averages the atoms' charges, and gives any maximum of the density on a bond between two like atoms of a non-metal or metalloid to those atoms.", "The remaining notes are on the crystal's structure and ground state.", "In our tests on five chlorides and bromides, the gap in r²SCAN with a U was up to 1.5 eV too narrow. We have tested no fluoride, whose gap may be several eV too narrow.", "r²SCAN+U can choose the wrong magnetic order, or give one to a crystal that really has none."], "caution": "The crystal's structure or ground state is in some doubt; see the notes after the results.", "values": {"mean_charges_e": {"K": 0.93, "Cr": 2.49, "F": -0.57}, "mean_basin_volumes_Å3": {"K": 18.9, "Cr": 5.7, "F": 14.2}}, "structure": {"cell": {"a": 7.3, "c": 7.15}, "sites": [["K", "3a", 0, 0, 0], ["Cr", "3b", 0, 0, 0.5], ["F", "18f", 0.0704, 0.2232, 0.6431]], "relaxed_in": "r²SCAN+U (U = 1 eV on Cr)", "starting_structure": "a calculated one from the Materials Project"}, "ground_state": {"method": "r²SCAN+U", "program": "our DFT code", "energy_above_hull_meV_per_atom": 0, "magnetic_order": "ferromagnetic", "kind_of_order_is_decided_in_this_method": false}, "notes_on_the_results": {"notes": ["The remaining notes are on the crystal's structure and ground state.", "The magnetic order is undecided, since the lowest states are too close to rank with confidence."]}, "run_times": {"this_property": ["Our DFT code, r²SCAN+U single point with Bader charges (8 atoms, 432 k-points, spin-polarised): 39 s on 4 vCPUs (AMD EPYC)."]}}